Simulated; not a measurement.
{"material": "amorphous Ge₂Nb₂O₉ on monolayer WSe₂", "family": "amorphous insulators on monolayer channels", "design": {"channel": "WSe2", "host": "Ge", "guest": "Nb", "share": 0.5, "nitrogen": 0}, "what": "one periodic stack of amorphous Ge₂Nb₂O₉ and monolayer WSe₂, with two interfaces", "formula": "Nb20W12Ge20H8O94Se24", "method": "A stack is periodic, with one perfect trigonal prismatic sheet of 12 formula units between the two faces of a film of the insulator. The film was melted and quenched alone by the learned potential PET-MAD, with every mass set to 25 u, and four hydrogens on each face, which extra anions balance (two H₂O in an oxide). Restraints kept it within 21 Å, the anions apart, and each hydrogen on an anion near its face. That potential, with D3's dispersion, laid the sheet on the film and set the stack's height. Then r²SCAN+rVV10 relaxed its atoms for up to about eight steps at Γ, and r²SCAN at one other k-point lined up the sheet and the film's middle by the potentials at their atoms. The insulator's edges are medians over 6 cells of the glass alone, which PET-MAD quenched and r²SCAN relaxed. They are from PBE0 with 1/ε∞ of exact exchange, in one snapshot of PET-MAD's zero-point and 300 K vibrations. The sheet is cut from the 2H crystal, as r²SCAN+rVV10 relaxes that. Its edges are the free sheet's in HSE06, each moved as spin–orbit coupling moves r²SCAN's. The code is our DFT code, but for the crystal, the spin–orbit shifts and the glass's ε∞, which are VASP's.", "check_against_measurements": {"summary": "This method failed its check, against 20 barriers for holes by photoemission on MoS₂ and WS₂ of one or more layers. A change of insulator was 1.31 eV off (root mean square), where 0.5 was allowed and predicting no change gives 1.28. The values were 1.0 eV off, and the worst, one each of TiO₂ and ZnO, 2.5 eV. Three changes of channel on silica were 0.95 eV off, against 0.57. Six conduction edges by internal photoemission were from 0.4 eV too low to 1.4 eV too high. These figures are from before hydrogen was tethered to the anions in the melt. The channel's gap, which the barrier for electrons subtracts, is unchecked, as are the density, the permittivity and the bonds.", "properties": {}}, "caveats": ["The barriers rest on the dipoles of the film's faces, which the potential and the assumed amount of hydrogen set, and the standard errors leave that out. The potential feels no long-range field, and nothing keeps a film unpolarised. So a stack's barriers are for the film's middle, between faces whose own can differ by 2 eV. An insulator that is grown on a sheet may meet it quite differently, and its screening of the sheet's gap isn't included.", "A stack has a gap if r²SCAN gives it over 0.3 eV at its one k-point. The others are averaged in, and the mean is unsound if they are the majority.", "By our own rule, a cell is partly crystallised if its cations' strongest Bragg peak is over half a perfect crystal's. Glassy ones have 0.15 to 0.4 of it, and some lie between.", "The hybrid's gaps of these glasses can miss those of real films by about 2 eV either way. Silica's is 9.9 eV against a measured 8.9 (Afanas'ev and Stesmans, 2000).", "The quick quench leaves defects in some films, such as molecules of water, or silicon with under four anions."], "this_stack": {"electron_barrier_ev": 0.051, "hole_barrier_ev": 4.415, "r2scan_gap_at_one_k_point_ev": 0.965}, "mean_of_all_stacks": {"electron_barrier_ev": -0.117, "hole_barrier_ev": 4.583, "percent_with_a_gap": 100.0}, "partly_crystallised": false, "strongest_bragg_peak_of_the_cations": 0.203, "closest_pair_across_without_hydrogen": {"atoms": "Se–O", "angstrom": 3.03}, "hydrogens_on_no_anion": 0, "oxygens_with_two_or_more_hydrogens": 0, "quench_ps": 15.6, "structure_from_learned_potential": {"lattice_angstrom": [[11.424, 0.0, 0.0], [-5.712, 9.894, 0.0], [0.0, 0.0, 26.699]], "sites_fractional": [["W", 0.1825, 0.6857, 0.0654], ["Se", 0.8487, 0.3508, 0.0031], ["Se", 0.8486, 0.3513, 0.1279], ["W", 0.3493, 0.0178, 0.0654], ["Se", 0.0152, 0.6849, 0.0032], ["Se", 0.0151, 0.6841, 0.1275], ["W", 0.1826, 0.1845, 0.0653], ["Se", 0.8502, 0.8537, 0.0045], ["Se", 0.8487, 0.8513, 0.1282], ["W", 0.3511, 0.5182, 0.0653], ["Se", 0.0153, 0.1845, 0.0035], ["Se", 0.0169, 0.186, 0.1282], ["W", 0.516, 0.8519, 0.0653], ["Se", 0.1833, 0.5176, 0.0043], ["Se", 0.1826, 0.518, 0.1268], ["W", 0.5158, 0.3507, 0.0648], ["Se", 0.1824, 0.0175, 0.0033], ["Se", 0.183, 0.0185, 0.1279], ["W", 0.6826, 0.6851, 0.0653], ["Se", 0.3492, 0.3511, 0.0027], ["Se", 0.3498, 0.351, 0.127], ["W", 0.8494, 0.0193, 0.0663], ["Se", 0.5167, 0.6853, 0.0027], ["Se", 0.5165, 0.6853, 0.1272], ["W", 0.682, 0.1847, 0.0655], ["Se", 0.3489, 0.8512, 0.0029], ["Se", 0.349, 0.851, 0.1277], ["W", 0.8482, 0.5171, 0.0653], ["Se", 0.5157, 0.1841, 0.0027], ["Se", 0.5154, 0.1849, 0.1277], ["W", 0.0162, 0.852, 0.0659], ["Se", 0.6826, 0.5185, 0.0028], ["Se", 0.6817, 0.5176, 0.1273], ["W", 0.0141, 0.3502, 0.0656], ["Se", 0.6835, 0.0187, 0.0034], ["Se", 0.6815, 0.0183, 0.1281], ["O", 0.0493, 0.5077, 0.9], ["O", 0.5474, 0.5116, 0.2791], ["Ge", 0.0175, 0.4078, 0.8469], ["Ge", 0.9446, 0.0863, 0.7096], ["O", 0.2992, 0.7289, 0.7459], ["O", 0.0238, 0.6267, 0.7409], ["O", 0.1729, 0.4351, 0.5207], ["O", 0.6892, 0.4053, 0.5591], ["O", 0.7805, 0.2918, 0.7189], ["Ge", 0.2504, 0.3163, 0.4209], ["O", 0.4878, 0.9103, 0.8414], ["O", 0.6313, 0.3611, 0.6637], ["O", 0.5902, 0.8485, 0.4729], ["O", 0.4028, 0.9182, 0.573], ["Nb", 0.0277, 0.0022, 0.559], ["O", 0.7639, 0.9316, 0.8437], ["O", 0.7126, 0.6415, 0.7198], ["Ge", 0.5728, 0.0657, 0.3435], ["O", 0.4427, 0.5981, 0.7225], ["O", 0.9561, 0.132, 0.7724], ["O", 0.7929, 0.4511, 0.2815], ["O", 0.0252, 0.0394, 0.8981], ["O", 0.0139, 0.2569, 0.8612], ["O", 0.7944, 0.4694, 0.3798], ["O", 0.146, 0.4943, 0.8025], ["Ge", 0.8117, 0.7407, 0.4846], ["O", 0.5834, 0.101, 0.6538], ["O", 0.9149, 0.8839, 0.6096], ["O", 0.1397, 0.8713, 0.541], ["Nb", 0.5971, 0.7369, 0.5731], ["O", 0.5957, 0.8575, 0.7564], ["Nb", 0.2331, 0.5938, 0.3629], ["Ge", 0.4502, 0.9419, 0.636], ["O", 0.9038, 0.2665, 0.4014], ["O", 0.8435, 0.1145, 0.4909], ["O", 0.6108, 0.1026, 0.5158], ["O", 0.6773, 0.9262, 0.5658], ["O", 0.7751, 0.667, 0.3317], ["O", 0.096, 0.2092, 0.4526], ["O", 0.3356, 0.593, 0.3106], ["O", 0.8056, 0.9078, 0.3005], ["Nb", 0.0366, 0.1134, 0.833], ["O", 0.6409, 0.196, 0.8831], ["Nb", 0.6756, 0.4885, 0.3236], ["O", 0.5687, 0.2167, 0.3421], ["Nb", 0.6118, 0.2645, 0.5092], ["Ge", 0.4612, 0.5981, 0.2676], ["Ge", 0.7084, 0.2545, 0.8229], ["O", 0.4693, 0.0146, 0.7432], ["O", 0.374, 0.7119, 0.4062], ["O", 0.7123, 0.079, 0.3071], ["Nb", 0.2417, 0.6136, 0.5388], ["O", 0.647, 0.7088, 0.6332], ["O", 0.3749, 0.0776, 0.8319], ["O", 0.2732, 0.7386, 0.4894], ["Nb", 0.198, 0.9067, 0.3622], ["O", 0.8135, 0.7463, 0.9008], ["Ge", 0.5383, 0.8479, 0.4101], ["O", 0.3408, 0.3685, 0.5826], ["O", 0.5382, 0.4064, 0.372], ["O", 0.8784, 0.0096, 0.3979], ["O", 0.9794, 0.9181, 0.8086], ["Nb", 0.4185, 0.2702, 0.8167], ["Nb", 0.8307, 0.7652, 0.668], ["O", 0.9227, 0.2922, 0.2635], ["O", 0.9178, 0.1872, 0.6675], ["Ge", 0.6487, 0.9543, 0.8099], ["O", 0.4099, 0.6592, 0.5726], ["O", 0.221, 0.2017, 0.8198], ["O", 0.5934, 0.2726, 0.7833], ["Ge", 0.9211, 0.3387, 0.6785], ["Nb", 0.7952, 0.7716, 0.8384], ["O", 0.0318, 0.4875, 0.3436], ["O", 0.6709, 0.6717, 0.5256], ["O", 0.469, 0.8111, 0.6594], ["Nb", 0.592, 0.2168, 0.7064], ["O", 0.1982, 0.7486, 0.3521], ["Ge", 0.68, 0.9998, 0.5071], ["O", 0.2125, 0.1105, 0.5274], ["O", 0.513, 0.2501, 0.4523], ["O", 0.5943, 0.0226, 0.4065], ["O", 0.7705, 0.7379, 0.4233], ["O", 0.3949, 0.1855, 0.7039], ["Nb", 0.8965, 0.4253, 0.4175], ["O", 0.3659, 0.0386, 0.3871], ["Ge", 0.1379, 0.5707, 0.7474], ["O", 0.5646, 0.7702, 0.2547], ["Ge", 0.7618, 0.4505, 0.6182], ["O", 0.8352, 0.6201, 0.6322], ["O", 0.2121, 0.956, 0.751], ["O", 0.1139, 0.1237, 0.702], ["O", 0.4773, 0.8994, 0.3197], ["Ge", 0.639, 0.8953, 0.3026], ["O", 0.1641, 0.7901, 0.8172], ["O", 0.2201, 0.4362, 0.3925], ["Nb", 0.224, 0.0517, 0.6889], ["O", 0.1812, 0.0524, 0.617], ["O", 0.4519, 0.1746, 0.5563], ["O", 0.3487, 0.5157, 0.2181], ["Ge", 0.4531, 0.2281, 0.3885], ["O", 0.1326, 0.8506, 0.4361], ["O", 0.4904, 0.3442, 0.8729], ["Nb", 0.026, 0.778, 0.7725], ["O", 0.0566, 0.5726, 0.4417], ["Nb", 0.297, 0.016, 0.5721], ["O", 0.0882, 0.4516, 0.699], ["O", 0.0421, 0.1666, 0.5643], ["O", 0.002, 0.832, 0.7035], ["O", 0.9032, 0.6586, 0.4957], ["O", 0.7236, 0.1236, 0.7973], ["Ge", 0.929, 0.1498, 0.4343], ["Ge", 0.5663, 0.5793, 0.7555], ["Ge", 0.4545, 0.7543, 0.7205], ["O", 0.35, 0.3721, 0.4746], ["O", 0.0663, 0.5666, 0.2438], ["O", 0.6131, 0.6561, 0.8148], ["Nb", 0.3411, 0.9336, 0.7932], ["O", 0.6254, 0.8096, 0.364], ["O", 0.0211, 0.8918, 0.3569], ["O", 0.8648, 0.6655, 0.8056], ["O", 0.2307, 0.9802, 0.2958], ["Nb", 0.8422, 0.8517, 0.3621], ["Ge", 0.9449, 0.4452, 0.2847], ["O", 0.8256, 0.9202, 0.6988], ["O", 0.7853, 0.354, 0.4742], ["O", 0.0975, 0.6216, 0.5591], ["O", 0.2885, 0.2149, 0.3835], ["Nb", 0.0948, 0.7337, 0.4871], ["O", 0.9137, 0.9104, 0.5043], ["O", 0.8804, 0.3955, 0.6244], ["O", 0.3009, 0.9494, 0.6487], ["O", 0.4687, 0.4079, 0.7685], ["Nb", 0.2319, 0.2994, 0.5334], ["O", 0.8683, 0.3956, 0.8237], ["H", 0.8507, 0.2134, 0.2813], ["H", 0.1707, 0.9994, 0.277], ["H", 0.0286, 0.6039, 0.2209], ["H", 0.2667, 0.5182, 0.2246], ["H", 0.5978, 0.2438, 0.8968], ["H", 0.5089, 0.9715, 0.8698], ["H", 0.9697, 0.9476, 0.9101], ["H", 0.1253, 0.5162, 0.9189]]}, "structure_after_r2scan": {"lattice_angstrom": [[11.424, 0.0, 0.0], [-5.712, 9.894, 0.0], [0.0, 0.0, 26.699]], "sites_fractional": [["W", 0.1961, 0.6992, 0.0654], ["Se", 0.8616, 0.3635, 0.0031], ["Se", 0.8624, 0.3644, 0.1286], ["W", 0.363, 0.0311, 0.0658], ["Se", 0.0288, 0.6983, 0.003], ["Se", 0.0293, 0.6975, 0.1282], ["W", 0.1962, 0.1981, 0.0656], ["Se", 0.8637, 0.8666, 0.0042], ["Se", 0.8627, 0.8646, 0.1287], ["W", 0.3648, 0.5308, 0.0655], ["Se", 0.0291, 0.198, 0.0032], ["Se", 0.0304, 0.1989, 0.1288], ["W", 0.5297, 0.8641, 0.0657], ["Se", 0.1971, 0.5311, 0.0042], ["Se", 0.1965, 0.5317, 0.127], ["W", 0.5297, 0.3643, 0.0654], ["Se", 0.1963, 0.0311, 0.0033], ["Se", 0.1967, 0.0319, 0.1284], ["W", 0.6966, 0.698, 0.0656], ["Se", 0.363, 0.3638, 0.0026], ["Se", 0.3637, 0.364, 0.1278], ["W", 0.8634, 0.0324, 0.0664], ["Se", 0.5307, 0.6982, 0.0028], ["Se", 0.5299, 0.6973, 0.1281], ["W", 0.696, 0.1978, 0.066], ["Se", 0.3635, 0.8651, 0.003], ["Se", 0.363, 0.8643, 0.1284], ["W", 0.8626, 0.5307, 0.0656], ["Se", 0.5295, 0.1974, 0.0033], ["Se", 0.5293, 0.1981, 0.1284], ["W", 0.0297, 0.8649, 0.0661], ["Se", 0.6965, 0.5313, 0.0028], ["Se", 0.6959, 0.531, 0.1282], ["W", 0.0279, 0.3634, 0.0658], ["Se", 0.6967, 0.0314, 0.0034], ["Se", 0.6956, 0.0308, 0.1287], ["O", 0.0453, 0.5055, 0.901], ["O", 0.5367, 0.5058, 0.2815], ["Ge", 0.0185, 0.4104, 0.8474], ["Ge", 0.9424, 0.0806, 0.7083], ["O", 0.3022, 0.7294, 0.7463], ["O", 0.0275, 0.6288, 0.7399], ["O", 0.1626, 0.4293, 0.5227], ["O", 0.6899, 0.4, 0.5599], ["O", 0.7794, 0.281, 0.7192], ["Ge", 0.2435, 0.3149, 0.4214], ["O", 0.4862, 0.8992, 0.8408], ["O", 0.6323, 0.3575, 0.6646], ["O", 0.5839, 0.8437, 0.4729], ["O", 0.3988, 0.9131, 0.5716], ["Nb", 0.0256, 0.9938, 0.5568], ["O", 0.7685, 0.9317, 0.8434], ["O", 0.7144, 0.6399, 0.7192], ["Ge", 0.5687, 0.0631, 0.344], ["O", 0.4471, 0.6029, 0.7218], ["O", 0.9457, 0.122, 0.7711], ["O", 0.7821, 0.4426, 0.2822], ["O", 0.0198, 0.0326, 0.8954], ["O", 0.0144, 0.2575, 0.8589], ["O", 0.7873, 0.4644, 0.38], ["O", 0.1503, 0.5005, 0.8042], ["Ge", 0.8047, 0.7328, 0.4832], ["O", 0.5839, 0.0984, 0.653], ["O", 0.9135, 0.8757, 0.6075], ["O", 0.1341, 0.8689, 0.5398], ["Nb", 0.5929, 0.7307, 0.5729], ["O", 0.6021, 0.8659, 0.7555], ["Nb", 0.2239, 0.592, 0.3642], ["Ge", 0.4516, 0.941, 0.6343], ["O", 0.8948, 0.2582, 0.4009], ["O", 0.8384, 0.1081, 0.491], ["O", 0.6074, 0.0986, 0.5174], ["O", 0.6724, 0.92, 0.5658], ["O", 0.7713, 0.6624, 0.3304], ["O", 0.0889, 0.2041, 0.4524], ["O", 0.3263, 0.5909, 0.3122], ["O", 0.7962, 0.9015, 0.3004], ["Nb", 0.0302, 0.1103, 0.8322], ["O", 0.6481, 0.2216, 0.8852], ["Nb", 0.6672, 0.483, 0.3235], ["O", 0.5612, 0.2122, 0.3437], ["Nb", 0.614, 0.2628, 0.5087], ["Ge", 0.4492, 0.5907, 0.2686], ["Ge", 0.7094, 0.262, 0.8241], ["O", 0.4712, 0.0136, 0.7436], ["O", 0.3654, 0.7108, 0.4072], ["O", 0.7052, 0.0736, 0.307], ["Nb", 0.2344, 0.6082, 0.5411], ["O", 0.6461, 0.7041, 0.6325], ["O", 0.3773, 0.0772, 0.8309], ["O", 0.2611, 0.7311, 0.4903], ["Nb", 0.1927, 0.9059, 0.36], ["O", 0.8109, 0.7421, 0.9007], ["Ge", 0.5315, 0.8436, 0.41], ["O", 0.3305, 0.3629, 0.584], ["O", 0.5344, 0.4042, 0.374], ["O", 0.8713, 0.0011, 0.3984], ["O", 0.9767, 0.9129, 0.8058], ["Nb", 0.4117, 0.2669, 0.8134], ["Nb", 0.8314, 0.7609, 0.6665], ["O", 0.9173, 0.2895, 0.2634], ["O", 0.9236, 0.1865, 0.6663], ["Ge", 0.6522, 0.9556, 0.8111], ["O", 0.4063, 0.6534, 0.5727], ["O", 0.2135, 0.1939, 0.817], ["O", 0.5935, 0.2738, 0.7825], ["Ge", 0.9227, 0.3347, 0.6795], ["Nb", 0.795, 0.7671, 0.8383], ["O", 0.0204, 0.4803, 0.3444], ["O", 0.6643, 0.6652, 0.5243], ["O", 0.4686, 0.8103, 0.659], ["Nb", 0.5922, 0.2122, 0.7071], ["O", 0.1876, 0.7439, 0.3519], ["Ge", 0.6748, 0.9944, 0.5073], ["O", 0.2117, 0.108, 0.5264], ["O", 0.5068, 0.2446, 0.454], ["O", 0.589, 0.019, 0.4071], ["O", 0.7646, 0.7295, 0.4219], ["O", 0.3944, 0.1806, 0.7039], ["Nb", 0.8935, 0.4217, 0.4151], ["O", 0.355, 0.0364, 0.389], ["Ge", 0.1395, 0.5711, 0.7481], ["O", 0.5535, 0.7627, 0.2557], ["Ge", 0.7621, 0.4448, 0.6189], ["O", 0.8355, 0.6146, 0.632], ["O", 0.2148, 0.951, 0.7493], ["O", 0.112, 0.1172, 0.7026], ["O", 0.4698, 0.8956, 0.3214], ["Ge", 0.6292, 0.8888, 0.3028], ["O", 0.1647, 0.7917, 0.8173], ["O", 0.2105, 0.4342, 0.3944], ["Nb", 0.2231, 0.0474, 0.6883], ["O", 0.1778, 0.0476, 0.6164], ["O", 0.4504, 0.1725, 0.5582], ["O", 0.3363, 0.5009, 0.2207], ["Ge", 0.4473, 0.2259, 0.3902], ["O", 0.1224, 0.8467, 0.4347], ["O", 0.4791, 0.3464, 0.8687], ["Nb", 0.0253, 0.7781, 0.7729], ["O", 0.0503, 0.5697, 0.4407], ["Nb", 0.2964, 0.0153, 0.5714], ["O", 0.0881, 0.447, 0.7012], ["O", 0.036, 0.1566, 0.5628], ["O", 0.0009, 0.8295, 0.703], ["O", 0.8973, 0.6517, 0.4954], ["O", 0.7212, 0.1253, 0.8028], ["Ge", 0.9216, 0.1426, 0.4338], ["Ge", 0.5669, 0.5778, 0.7542], ["Ge", 0.4591, 0.7591, 0.7209], ["O", 0.3427, 0.3711, 0.4755], ["O", 0.0609, 0.5692, 0.247], ["O", 0.6131, 0.6541, 0.8134], ["Nb", 0.3427, 0.9312, 0.7939], ["O", 0.6175, 0.8031, 0.3642], ["O", 0.0177, 0.8919, 0.3539], ["O", 0.8653, 0.6607, 0.8059], ["O", 0.2366, 0.9806, 0.2947], ["Nb", 0.8362, 0.8454, 0.3606], ["Ge", 0.9365, 0.4413, 0.2845], ["O", 0.8227, 0.9161, 0.6954], ["O", 0.781, 0.3475, 0.4731], ["O", 0.0971, 0.6176, 0.5661], ["O", 0.2842, 0.2158, 0.3841], ["Nb", 0.0904, 0.7337, 0.4855], ["O", 0.9077, 0.9026, 0.5029], ["O", 0.8808, 0.3905, 0.6255], ["O", 0.3034, 0.9504, 0.6473], ["O", 0.4653, 0.4056, 0.7652], ["Nb", 0.2244, 0.2951, 0.5339], ["O", 0.8729, 0.3978, 0.82], ["H", 0.8439, 0.2094, 0.28], ["H", 0.1868, 0.9974, 0.2696], ["H", 0.0246, 0.6012, 0.2211], ["H", 0.2602, 0.5162, 0.2222], ["H", 0.602, 0.2684, 0.8967], ["H", 0.4961, 0.9366, 0.8742], ["H", 0.9627, 0.9482, 0.9129], ["H", 0.1124, 0.5058, 0.9235]]}, "definitions": "The barrier for holes is the channel's valence edge less the insulator's, and that for electrons is the insulator's conduction edge less the channel's. By our own rule, the glass's valence edge passes over one filled level for every 20 anions, which in oxides usually puts it 0.2 to 0.7 eV under the highest, and with nitrogen can put it further. Its conduction edge passes over up to as many empty levels that are spread over fewer than ten atoms.", "run_times": ["r²SCAN and HSE06 on the channel in our DFT code, 2 runs (3 to 12 atoms): 24 to 45 s each on 16 vCPUs (AMD EPYC, Intel Xeon).", "melt, quench and vibrations of the glass with PET-MAD, 6 runs (104 atoms): 2,745 to 3,048 s each on 4 vCPUs (AMD EPYC).", "r²SCAN relaxation of the glass in our DFT code, 6 runs (104 atoms): 294 to 513 s each on 16 vCPUs (AMD EPYC, Intel Xeon).", "levels of the glass in our DFT code, once with HSE06 and twice with dielectric-dependent PBE0, 6 runs (104 atoms): 344 to 801 s each on 16 vCPUs (AMD EPYC).", "melt and quench of the film with PET-MAD, 16 runs (142 atoms): 1,594 to 2,829 s each on 4 vCPUs (AMD EPYC).", "relaxation of the sheet on the film with PET-MAD and D3, 16 runs (178 atoms): 374 to 733 s each on 4 vCPUs (AMD EPYC).", "r²SCAN+rVV10 relaxation of the stack in our DFT code, 16 runs (178 atoms): 95 to 278 s each on 16 vCPUs (AMD EPYC, Intel Xeon)."]}